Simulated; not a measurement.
{"formula": "MnSb2S4", "space_group": "C2/m", "property": "surface energy and band edges", "of": {"face": "(0 0 1)", "terminations": ["S, with Sb at 0.63 Å beneath it as cut", "S, with Sb at 0.51 Å beneath it as cut"]}, "method": {"name": "r²SCAN+rVV10 on a slab, with HSE06 for the band edges that are marked so", "program": "dft", "known_error": "Magnets with a gap are untested, and on ten faces of other crystals ionisation energies were on average 0.8 eV too low in r²SCAN and 0.4 eV off in HSE06, and up to 1.7 and 1.1 too low."}, "notes": ["The slab was started in the crystal's magnetic order, and no other was tried at the face.", "Layers, chains or molecules can stay where the learned potential left them, with forces under the limit, so the outer atoms' moves are unsure.", "The moments are sizes, for each element's outermost atoms, however deep those lie. Each is within a sphere whose radius is about 0.4 of its atom's shortest bond, so a change in that bond at the face changes the value by that alone.", "The cut breaks only long contacts, 4.2 Sb–S (3.24 Å) per nm², for the two new faces together.", "The slab's two sides differ, so its energy and stress are their means, and any pair of numbers is in the order of the terminations.", "The slab's atoms weren't shaken in DFT, so any distortion that orders the orbitals at the face may have been missed. In our tests with a U on six faces whose ions have a choice of orbitals, shaking lowered two surface energies, by 12 and 23%.", "The slab is bare and stoichiometric. A learned potential (PET-OMat) chose its cut and starting positions, from which r²SCAN+rVV10 relaxed it, with its middle held. A reconstruction may have been missed.", "The values leave out spin–orbit coupling.", "The remaining notes are on the crystal's structure and ground state.", "A non-collinear magnetic order, of which none was calculated, may be lower.", "Without a U, the gap in r²SCAN+rVV10 of a compound with moments on an open d shell can be several times too narrow.", "r²SCAN+rVV10 can choose the wrong magnetic order, or give one to a crystal that really has none."], "values": {"mean_surface_energy_J_per_m2": 0.2, "ionisation_energy_eV": [4.82, 4.78], "electron_affinity_eV": [3.66, 3.62], "ionisation_energy_hse06_eV": [5.27, 5.24], "electron_affinity_hse06_eV": [3.45, 3.42], "mean_tensile_surface_stress_averaged_over_directions_N_per_m": 0.2, "outer_atoms_move_out_from_slab_middle_A": [{"S": 0.04}, {"S": 0.08}], "moment_within_spheres_of_topmost_atoms_μB": [{"Mn": 4.31}, {"Mn": 4.28}], "their_moment_within_spheres_in_the_crystal_μB": [{"Mn": 4.31}, {"Mn": 4.26}]}, "structure": {"cell": {"a": 12.557, "b": 3.802, "c": 15.062, "beta": 113.94}, "sites": [["Mn", "2a", 0, 0, 0], ["Mn", "2c", 0, 0, 0.5], ["Sb", "4i", 0.2312, 0, 0.3736], ["Sb", "4i", 0.3546, 0, 0.1306], ["S", "4i", 0.0069, 0, 0.1674], ["S", "4i", 0.1608, 0, 0.6724], ["S", "4i", 0.3441, 0, 0.9623], ["S", "4i", 0.3876, 0, 0.5412]], "relaxed_in": "r²SCAN+rVV10", "starting_structure": "a calculated one from the Materials Project", "slab": {"atoms": 56, "thickness_A": 27.5, "surface_cell": {"a": 6.56, "b": 7.6, "gamma": 73.2}}}, "ground_state": {"method": "r²SCAN+rVV10", "program": "dft", "energy_above_hull_meV_per_atom": 2, "magnetic_order": "antiferromagnetic"}, "run_times": {"this_property": ["The learned potential PET-OMat, first guess at the structure, which DFT may not use (28 atoms): 11 s on 4 vCPUs (AMD EPYC).", "The learned potential PET-OMat, screening and relaxations of candidate slabs, 4 runs: from 80 s (at most 96 atoms, 1 face) to 4.5 min (at most 96 atoms, 13 faces) on 16 vCPUs, summing to 12 min.", "r²SCAN+rVV10 single point, 16 runs (spin-polarised): from 14 s (28 atoms, 4 k-points, cell with vacuum) to 5.1 min (140 atoms, 8 k-points, cell with vacuum) on 16 vCPUs (AMD EPYC), summing to 22 min.", "r²SCAN+rVV10 relaxation in a fixed cell, 8 runs (spin-polarised, cell with vacuum): from 49 s (28 atoms, 9 k-points, 7 steps) to 4.7 min (140 atoms, 3 k-points, 7 steps) on 16 vCPUs (AMD EPYC), summing to 27 min.", "r²SCAN+rVV10 single point with band energies, 5 runs (spin-polarised): from 19 s (28 atoms, 18 k-points, bands at 1 k-point) to 10 min (140 atoms, 8 k-points, bands at 11 k-points, cell with vacuum) on 16 vCPUs (AMD EPYC), summing to 27 min.", "HSE06 single point with band energies (28 atoms, 18 k-points, bands at 7 k-points, spin-polarised): 1.8 min on 32 vCPUs (AMD EPYC).", "HSE06 single point (28 atoms, 4 k-points, spin-polarised, cell with vacuum): 13 min on 16 vCPUs (AMD EPYC).", "HSE06 single point, 2 runs (84 atoms, 3 k-points, spin-polarised, cell with vacuum): 49 to 75 min each on 32 vCPUs (AMD EPYC).", "HSE06 single point, unfinished (56 atoms, 6 k-points, spin-polarised, cell with vacuum): 5.0 h on 32 vCPUs (AMD EPYC).", "Together these used 254 vCPU-hours.", "These runs were for 4 cuts of its faces together."]}}